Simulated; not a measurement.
{"formula": "C4H10N12O8", "space_group": "C2/c", "property": "relaxed structure and formation energy", "method": {"name": "r²SCAN+rVV10", "program": "dft", "known_error": "On molecular and organic crystals with hydrogen in our tests, none with a Hubbard U, it put 14 formation energies 0.1 eV per atom below their measured enthalpies, and made volumes 5% too small, on average. Its competing phases and elements may have used any of our builds. Put on one zero, their energies agreed within 0.13 meV per atom in nine of ten, but about one magnetic run in fifty ended in another state."}, "notes": ["The hull is built from a list of measured and predicted phases of these elements, in the same method. Most of those were relaxed by a learned potential and then loosely by DFT, which in a few left the potential's cell as it was.", "The formation energy leaves out zero-point energy, which matters with so much hydrogen, and in our tests those of compounds rich in N–H bonds lay 0.06 to 0.19 eV per atom below their measured enthalpies.", "The cohesive energy is relative to free atoms, and not to free molecules.", "An organic compound can lie far above the hull and still keep, since its bonds change only over high barriers.", "The groups are judged by their atoms' distances, and leave out bonds to metals.", "A label such as C1 counts that element's sites, in the structure's order.", "The formation energy is relative to graphite, H₂ molecules, O₂ molecules and N₂ molecules.", "Our list of phases has no other structure of this formula, so none was compared.", "In a crystal of molecules, the gap in r²SCAN+rVV10 was typically 35 to 45% narrower than by G₀W₀ in our tests."], "values": {"formation_energy_eV_per_atom": -0.141, "energy_above_hull_meV_per_atom": 565, "cohesive_energy_eV_per_atom": 4.1, "band_gap_eV": 3.37, "gap_is_direct": false, "least_direct_gap_eV": 3.61, "density_g_per_cm3": 1.8, "volume_Å3_per_atom": 9.63, "magnetic_order": "none", "covalent_groups_of_non_metals_per_formula_unit": {"C4H6N12O6": 1, "H2O": 2}, "dimensions_of_bonding": 0, "is_polar": false, "nearest_neighbours_Å": {"H–O": 0.98, "H–N": 1.05, "C–H": 1.09, "O–N": 1.23, "N–N": 1.27, "C–N": 1.33}, "neighbours": {"C1": "2 H at 1.09 Å (109° apart), 1 O at 1.46 Å and 1 C at 1.50 Å (O–C–C 112°)", "C2": "3 N (1 at 1.33, 1 at 1.34 and 1 at 1.36 Å)", "H1 and H2": "1 C at 1.09 Å", "H3": "1 N at 1.05 Å, facing 1 O at 1.62 Å (N–H···O 156°)", "H4": "1 O at 0.98 Å, facing 1 O at 1.79 Å (O–H···O 170°)", "H5": "1 O at 0.99 Å, facing 1 O at 1.74 Å (O–H···O 173°)", "O1": "1 N at 1.34 Å and 1 C at 1.46 Å (N–O–C 113°)", "O2 and O3": "1 N at 1.23 to 1.25 Å", "O4": "2 H at 0.98 and 0.99 Å (108° apart)", "N1": "1 O at 1.34 Å, 1 N at 1.35 Å and 1 C at 1.36 Å", "N2 and N4": "2 N at 1.27 to 1.35 Å (107 to 109° apart)", "N3": "1 C at 1.33 Å and 1 N at 1.34 Å (C–N–N 115°)", "N5": "2 O at 1.23 and 1.25 Å and 1 N at 1.34 Å", "N6": "1 H at 1.05 Å, 1 C at 1.34 Å and 1 N at 1.35 Å (C–N–N 111°)"}, "lowest_mixture_of_other_formulas": [{"formula": "NH4HCO3", "space_group": "Pccn", "share_of_atoms": 0.49, "formation_energy_eV_per_atom": -0.965, "structure_is_from": "the Materials Project"}, {"formula": "N2", "space_group": "P4_2/mnm", "share_of_atoms": 0.255, "formation_energy_eV_per_atom": -0.047, "structure_is_from": "the Materials Project"}, {"formula": "C3H3O3N3", "space_group": "C2/c", "share_of_atoms": 0.196, "formation_energy_eV_per_atom": -0.711, "structure_is_from": "the Materials Project"}, {"formula": "CO2", "space_group": "Pa-3", "share_of_atoms": 0.059, "formation_energy_eV_per_atom": -1.384, "structure_is_from": "the Materials Project"}], "energy_above_that_mixture_meV_per_atom": 565}, "measured": ["Measured at an unlisted temperature: a = 26.767 Å, b = 4.880 Å, c = 10.707 Å and β = 92.64° (Journal of the American Chemical Society, 2010; COD 4103369). The relaxed volume is 6.2% smaller. In the measured cell, the relaxed fractional coordinates put every atom but H within 0.24 Å of its measured place, and every H within 0.33 Å. A measured place of H is often rough, above all where it was found with X-rays, which hardly see H and put it too near the atom that it is bonded to.", "Measured: volume 10.27 Å³/atom (296 K, diffraction)."], "structure": {"cell": {"a": 26.484, "b": 4.566, "c": 10.844, "beta": 92.21}, "sites": [["C", "8f", 0.003, 0.1865, 0.3189], ["C", "8f", 0.1086, 0.3358, 0.1012], ["H", "8f", 0.0136, 0.0111, 0.6434], ["H", "8f", 0.0422, 0.2017, 0.3526], ["H", "8f", 0.1877, 0.4476, 0.1435], ["H", "8f", 0.2277, 0.0239, 0.8821], ["H", "8f", 0.2489, 0.1668, 0.2728], ["O", "8f", 0.02, 0.4444, 0.1258], ["O", "8f", 0.1341, 0.2024, 0.4007], ["O", "8f", 0.1845, 0.0986, 0.0006], ["O", "8f", 0.2472, 0.48, 0.1822], ["N", "8f", 0.0695, 0.4696, 0.1564], ["N", "8f", 0.0858, 0.3201, 0.7352], ["N", "8f", 0.0999, 0.1206, 0.0206], ["N", "8f", 0.1338, 0.3185, 0.733], ["N", "8f", 0.1412, 0.0036, 0.9725], ["N", "8f", 0.1487, 0.4752, 0.153]], "relaxed_in": "r²SCAN+rVV10", "before_relaxation": {"source": "a measured one from the Crystallography Open Database", "space_group": "C2/c", "cell": {"a": 26.767, "b": 4.88, "c": 10.707, "beta": 92.64}, "sites": [["C", "8f", 0.0025, 0.1534, 0.3191], ["C", "8f", 0.1076, 0.3151, 0.1033], ["H", "8f", 0.014, 0.0082, 0.6496], ["H", "8f", 0.0377, 0.1413, 0.3446], ["H", "8f", 0.1765, 0.4282, 0.1405], ["H", "8f", 0.2337, 0.024, 0.8823], ["H", "8f", 0.25, 0.134, 0.281], ["O", "8f", 0.0187, 0.3959, 0.1239], ["O", "8f", 0.1378, 0.1838, 0.4045], ["O", "8f", 0.1846, 0.107, 0.0074], ["O", "8f", 0.2457, 0.4886, 0.1817], ["N", "8f", 0.068, 0.432, 0.1572], ["N", "8f", 0.0821, 0.363, 0.7355], ["N", "8f", 0.1006, 0.1089, 0.0232], ["N", "8f", 0.1295, 0.3494, 0.7352], ["N", "8f", 0.143, 0.0095, 0.9772], ["N", "8f", 0.1457, 0.4563, 0.1554]]}}, "notes_on_the_results": {"notes": ["DFT reaches this structure both by itself and after a learned potential has taken the relaxation's first steps. No distortion of lower symmetry was looked for, except any that an order of spins or orbitals brings, so the crystal may be unstable against one.", "Its volume ends 6% smaller and its cell's b ends 6% shorter than in the measured structure from which it began. The calculation leaves out thermal and zero-point expansion.", "The strongest bonds, judged by their lengths, form separate C₄H₆O₆N₁₂ and H₂O groups, and the shortest contact between those is H–O at 1.62 Å. Between atoms other than H it is O–N at 2.62 Å.", "No moments survive from a start with parallel spins.", "The band gap is indirect, from the zone-boundary point k = (1, 0, 0) to the zone-boundary point k = (0.5, 0.5, 0). The least direct gap lies at Γ. Here k is in the reciprocal axes of the conventional cell."]}, "run_times": {"relaxation_and_ground_state": ["The learned potential PET-MAD, first guess at the structure, which DFT may not use (68 atoms): 35 s on 4 vCPUs (AMD EPYC).", "r²SCAN+rVV10 single point, 2 runs (68 atoms, 25 k-points, spin-polarised): 10 to 49 s each on 16 vCPUs.", "r²SCAN+rVV10 relaxation, 4 runs (68 atoms): from 13 s (10 k-points, 7 steps) to 87 s (25 k-points, 16 steps) on 16 vCPUs, summing to 2.7 min.", "r²SCAN+rVV10 single point with band energies, 2 runs (68 atoms, 25 k-points): 26 s (bands at 26 k-points) and 29 s (bands at 30 k-points) on 16 vCPUs (Intel Xeon).", "Together these used 76 vCPU-minutes."]}}